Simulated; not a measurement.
{"material": "amorphous Co₅₃B₂₆Fe₂₁", "nominal_atomic_percent": {"B": 26.0, "Co": 53.0, "Fe": 21.0}, "how_its_cells_were_made": "The learned potential PET-OMat-S 1.0 cooled 4 melts of about 100 atoms (starting temperature 2400 to 2800 K) at 67 to 76 K/ps, with its pressure corrected to DFT's, to 45% of their starting temperature, and then to 300 K in a few ps. VASP, in r²SCAN at one k-point, with collinear spin from a ferromagnetic start, then relaxed each glass's atoms and volume at 0 K. So fast a quench leaves more disorder than a real glass has, and the composition may really crystallise or unmix.", "cell": "Number 2 of 4. One cell's values scatter about the glass's.", "atoms_in_the_cell": {"B": 26, "Co": 54, "Fe": 21}, "structure": {"method": "A learned potential's quench, relaxed in r²SCAN by VASP.", "cubic_cell_side_angstrom": 9.918, "positions_angstrom": {"B": [[5.27, 7.88, 1.22], [0.05, 6.34, 4.4], [0.54, 3.04, 4.09], [0.39, 0.44, 5.8], [2.97, 2.06, 9.67], [4.45, 9.24, 5.45], [7.42, 0.18, 7.06], [1.0, 2.48, 2.44], [1.56, 4.99, 9.1], [6.21, 2.31, 9.27], [8.84, 3.23, 4.84], [6.36, 5.98, 3.9], [9.32, 0.32, 4.24], [3.05, 0.33, 0.19], [2.31, 9.6, 3.25], [3.51, 7.4, 0.92], [3.73, 2.99, 1.06], [9.44, 7.62, 7.24], [0.15, 8.99, 9.65], [8.37, 3.9, 1.7], [3.49, 6.23, 5.5], [1.32, 1.13, 7.22], [4.35, 2.96, 4.7], [0.55, 7.55, 0.79], [2.95, 4.52, 5.22], [5.15, 0.76, 2.36]], "Co": [[7.21, 7.58, 6.87], [0.63, 8.57, 4.13], [6.84, 7.05, 2.2], [5.6, 8.77, 3.37], [8.91, 8.97, 5.91], [6.55, 4.4, 2.59], [1.96, 7.84, 2.29], [4.85, 2.71, 2.74], [5.46, 9.08, 7.26], [3.74, 4.78, 1.9], [0.35, 2.44, 6.09], [8.21, 3.79, 6.63], [4.65, 4.93, 4.18], [7.06, 2.08, 1.35], [1.83, 3.55, 0.74], [0.55, 6.84, 8.72], [6.61, 0.39, 8.95], [8.19, 9.14, 2.96], [8.01, 3.36, 9.28], [3.9, 0.77, 4.0], [4.48, 2.45, 8.17], [4.99, 6.11, 0.31], [6.5, 3.21, 4.8], [8.1, 1.42, 5.52], [4.56, 4.12, 6.51], [9.62, 5.15, 0.36], [3.36, 7.95, 6.92], [2.42, 9.88, 5.77], [6.14, 4.44, 8.29], [7.8, 7.31, 4.44], [5.55, 3.73, 0.55], [2.63, 1.44, 1.88], [9.09, 6.06, 6.19], [8.64, 0.47, 0.48], [6.67, 1.15, 3.59], [1.9, 5.96, 0.98], [0.94, 9.09, 7.62], [1.82, 2.91, 8.15], [6.54, 7.66, 9.27], [3.17, 8.09, 4.37], [5.06, 6.42, 7.7], [0.37, 4.47, 2.6], [2.09, 8.56, 9.9], [3.81, 9.25, 1.8], [8.35, 4.96, 4.01], [0.81, 4.61, 5.26], [8.52, 8.93, 8.39], [1.23, 1.18, 3.99], [1.29, 7.22, 5.95], [2.55, 3.4, 3.57], [4.77, 1.33, 0.49], [0.05, 4.34, 7.93], [6.76, 2.24, 7.36], [3.0, 6.68, 8.84]], "Fe": [[6.65, 5.39, 5.99], [8.48, 7.88, 0.63], [1.17, 0.96, 9.46], [4.39, 6.79, 2.79], [2.3, 5.3, 7.08], [3.63, 4.41, 9.13], [0.5, 9.82, 1.9], [4.49, 8.76, 9.37], [9.11, 1.42, 7.98], [3.22, 0.45, 7.97], [2.74, 2.42, 5.98], [5.11, 1.36, 5.97], [9.5, 6.86, 2.51], [9.68, 2.54, 0.72], [5.28, 7.25, 5.33], [7.31, 5.43, 0.61], [2.12, 5.94, 3.69], [8.11, 5.96, 8.34], [6.67, 9.39, 5.25], [6.49, 9.51, 1.25], [8.84, 2.16, 3.05]]}}, "density": {"method": "The volume that VASP's r²SCAN gave after the learned potential's quench.", "known_error": "Against 31 measured amorphous metals it was 3% high on average, and its root-mean-square error in a change was 9%.", "g_per_cm3": 7.89}}